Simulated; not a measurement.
{"series": "the reactions of one N vacancy (at N122, a vacancy of N) in a stack of Al₂O₃ on Al₀.₂₅Ga₀.₇₅N(0001), by the reagent", "what_changes": "the reagent", "about": "These values are gathered from the members' own records, and the series may have further members that aren't given here. A pair of members is compared in the methods that have both. The methods disagree on it if two put it in opposite orders, each by more than any stated margin, and it's otherwise too close to tell if one is within that margin. Signs are counted likewise. A percentage is null where the mean size is within the margin. Agreement between methods doesn't show that they're right.", "quantities": [{"quantity": "the barrier from the start, in eV", "methods_and_checks": ["Plane-wave PAW DFT, with waves that fade out about a cutoff of 510 eV and end at 561, the one k-point (¼, ¼, ¼) and 0.01 eV of Gaussian smearing. A learned potential proposed each route, and r²SCAN and HSE06 each relaxed its ends and its elastic band, unless a member's note says otherwise. The other hybrids are single points on HSE06's path, and the other functionals on r²SCAN's. Each member has its own lowest route, so the partner atoms can differ, as well as what the series changes. A route has a start and an end. Each is this route's own local minimum, with the reactants or the products side by side, and their lowest form can lie well under it. Against 10 measured activation energies of H₂'s reaction with dangling bonds and of the H's loss, with zero-point terms, HSE06 was 0.35 eV off on average (16% of their size). That missed our marks, but beat predicting no change between like cases. The others' mean misses were: HISS 0.36 eV (17%), r²SCAN 0.39 eV (18%). At the Si and Ge of a channel, its barriers counted from H₂ in the gas were on average 0.33 eV too low (21%), and its energies to free an H atom 0.48 eV too high (18%). Some of the measured barriers count from H₂ dissolved in the oxide, which could move that first error by 0.1 eV (6%) either way. Those are all in Si, SiGe, SiC or SiO₂, and no other material's, passivant's or step's energy was checked. On Al₂O₃ on Al₀.₂₅Ga₀.₇₅N(0001): The disorder of so small a cell leaves a built-in field of about 0.6 V/nm in the film, in HSE06, which shifts its levels with depth. The Al₂O₃ has partly ordered, following the crystal, with its O in five planes, so it is no true glass, though its band edges are taken as the glass's."], "members": [{"member": "H that leaves", "note": "The step is H in the N vacancy → the vacancy + H on a nearby anion, in a cell of charge +2. In r²SCAN another route's end, with the products placed otherwise, lies 1.33 eV under this one's, so the barrier from there is that much higher. The two paths differ in whether O212–Al228 changes, so some of the functionals' spread may come from that.", "HSE06": 1.8, "HISS": 1.98, "r²SCAN": 1.84}, {"member": "H₂", "note": "The step is the N vacancy + H₂ → 2 H on its cations, in a cell of charge +1. In HSE06 and r²SCAN the start's H₂ is stretched, so it is bound to the site and not free. In HSE06 and r²SCAN the start lies under 0.03 eV below the top, and so is hardly a minimum. The two paths differ in whether Ga137–H287 and Ga137–H286 change, so some of the functionals' spread may come from that.", "HSE06": 0.03, "HISS": 0.04, "r²SCAN": 0.0}], "agreement": {"margin": 0.05, "all methods": {"on_each_member's_sign": {"agree": 1, "disagree": 0, "too_close_to_tell": 1}, "on_each_pair's_order": {"agree": 1, "disagree": 0}}, "HISS against HSE06": {"on_each_member's_sign": {"agree": 1, "disagree": 0, "too_close_to_tell": 1}, "on_each_pair's_order": {"agree": 1, "disagree": 0}, "mean_difference": 0.095, "mean_absolute_difference_as_percent_of_the_mean_size": 10.4, "mean_absolute_difference_in_changes_between_members_as_percent_of_their_mean_size": 9.6}, "r²SCAN against HSE06": {"on_each_member's_sign": {"agree": 1, "disagree": 0, "too_close_to_tell": 1}, "on_each_pair's_order": {"agree": 1, "disagree": 0}, "mean_difference": 0.005, "mean_absolute_difference_as_percent_of_the_mean_size": 3.8, "mean_absolute_difference_in_changes_between_members_as_percent_of_their_mean_size": 4.0}}}, {"quantity": "the reverse barrier, in eV", "methods_and_checks": ["Plane-wave PAW DFT, with waves that fade out about a cutoff of 510 eV and end at 561, the one k-point (¼, ¼, ¼) and 0.01 eV of Gaussian smearing. A learned potential proposed each route, and r²SCAN and HSE06 each relaxed its ends and its elastic band, unless a member's note says otherwise. The other hybrids are single points on HSE06's path, and the other functionals on r²SCAN's. Each member has its own lowest route, so the partner atoms can differ, as well as what the series changes. A route has a start and an end. Each is this route's own local minimum, with the reactants or the products side by side, and their lowest form can lie well under it. Against 10 measured activation energies of H₂'s reaction with dangling bonds and of the H's loss, with zero-point terms, HSE06 was 0.35 eV off on average (16% of their size). That missed our marks, but beat predicting no change between like cases. The others' mean misses were: HISS 0.36 eV (17%), r²SCAN 0.39 eV (18%). At the Si and Ge of a channel, its barriers counted from H₂ in the gas were on average 0.33 eV too low (21%), and its energies to free an H atom 0.48 eV too high (18%). Some of the measured barriers count from H₂ dissolved in the oxide, which could move that first error by 0.1 eV (6%) either way. Those are all in Si, SiGe, SiC or SiO₂, and no other material's, passivant's or step's energy was checked. On Al₂O₃ on Al₀.₂₅Ga₀.₇₅N(0001): The disorder of so small a cell leaves a built-in field of about 0.6 V/nm in the film, in HSE06, which shifts its levels with depth. The Al₂O₃ has partly ordered, following the crystal, with its O in five planes, so it is no true glass, though its band edges are taken as the glass's."], "members": [{"member": "H that leaves", "note": "The step is H in the N vacancy → the vacancy + H on a nearby anion, in a cell of charge +2. In r²SCAN another route's end, with the products placed otherwise, lies 1.33 eV under this one's, so the barrier from there is that much higher. The two paths differ in whether O212–Al228 changes, so some of the functionals' spread may come from that.", "HSE06": 0.99, "HISS": 1.09, "r²SCAN": 0.81}, {"member": "H₂", "note": "The step is the N vacancy + H₂ → 2 H on its cations, in a cell of charge +1. In HSE06 and r²SCAN the start's H₂ is stretched, so it is bound to the site and not free. In HSE06 and r²SCAN the start lies under 0.03 eV below the top, and so is hardly a minimum. The two paths differ in whether Ga137–H287 and Ga137–H286 change, so some of the functionals' spread may come from that.", "HSE06": 1.76, "HISS": 1.95, "r²SCAN": 1.77}], "agreement": {"margin": 0.05, "all methods": {"on_each_member's_sign": {"agree": 2, "disagree": 0}, "on_each_pair's_order": {"agree": 1, "disagree": 0}}, "HISS against HSE06": {"on_each_member's_sign": {"agree": 2, "disagree": 0}, "on_each_pair's_order": {"agree": 1, "disagree": 0}, "mean_difference": 0.145, "mean_absolute_difference_as_percent_of_the_mean_size": 10.5, "mean_absolute_difference_in_changes_between_members_as_percent_of_their_mean_size": 11.7}, "r²SCAN against HSE06": {"on_each_member's_sign": {"agree": 2, "disagree": 0}, "on_each_pair's_order": {"agree": 1, "disagree": 0}, "mean_difference": -0.085, "mean_absolute_difference_as_percent_of_the_mean_size": 6.9, "mean_absolute_difference_in_changes_between_members_as_percent_of_their_mean_size": 24.7}}}, {"quantity": "the reaction energy, in eV", "methods_and_checks": ["Plane-wave PAW DFT, with waves that fade out about a cutoff of 510 eV and end at 561, the one k-point (¼, ¼, ¼) and 0.01 eV of Gaussian smearing. A learned potential proposed each route, and r²SCAN and HSE06 each relaxed its ends and its elastic band, unless a member's note says otherwise. The other hybrids are single points on HSE06's path, and the other functionals on r²SCAN's. Each member has its own lowest route, so the partner atoms can differ, as well as what the series changes. A route has a start and an end. Each is this route's own local minimum, with the reactants or the products side by side, and their lowest form can lie well under it. Against 10 measured activation energies of H₂'s reaction with dangling bonds and of the H's loss, with zero-point terms, HSE06 was 0.35 eV off on average (16% of their size). That missed our marks, but beat predicting no change between like cases. The others' mean misses were: HISS 0.36 eV (17%), r²SCAN 0.39 eV (18%). At the Si and Ge of a channel, its barriers counted from H₂ in the gas were on average 0.33 eV too low (21%), and its energies to free an H atom 0.48 eV too high (18%). Some of the measured barriers count from H₂ dissolved in the oxide, which could move that first error by 0.1 eV (6%) either way. Those are all in Si, SiGe, SiC or SiO₂, and no other material's, passivant's or step's energy was checked. On Al₂O₃ on Al₀.₂₅Ga₀.₇₅N(0001): The disorder of so small a cell leaves a built-in field of about 0.6 V/nm in the film, in HSE06, which shifts its levels with depth. The Al₂O₃ has partly ordered, following the crystal, with its O in five planes, so it is no true glass, though its band edges are taken as the glass's."], "members": [{"member": "H that leaves", "note": "The step is H in the N vacancy → the vacancy + H on a nearby anion, in a cell of charge +2. In r²SCAN another route's end, with the products placed otherwise, lies 1.33 eV under this one's, so the barrier from there is that much higher. The two paths differ in whether O212–Al228 changes, so some of the functionals' spread may come from that.", "HSE06": 0.81, "HISS": 0.88, "r²SCAN": 1.03}, {"member": "H₂", "note": "The step is the N vacancy + H₂ → 2 H on its cations, in a cell of charge +1. In HSE06 and r²SCAN the start's H₂ is stretched, so it is bound to the site and not free. In HSE06 and r²SCAN the start lies under 0.03 eV below the top, and so is hardly a minimum. The two paths differ in whether Ga137–H287 and Ga137–H286 change, so some of the functionals' spread may come from that.", "HSE06": -1.74, "HISS": -1.91, "r²SCAN": -1.77}], "agreement": {"margin": 0.05, "all methods": {"on_each_member's_sign": {"agree": 2, "disagree": 0}, "on_each_pair's_order": {"agree": 1, "disagree": 0}}, "HISS against HSE06": {"on_each_member's_sign": {"agree": 2, "disagree": 0}, "on_each_pair's_order": {"agree": 1, "disagree": 0}, "mean_difference": -0.05, "mean_absolute_difference_as_percent_of_the_mean_size": 9.4, "mean_absolute_difference_in_changes_between_members_as_percent_of_their_mean_size": 9.4}, "r²SCAN against HSE06": {"on_each_member's_sign": {"agree": 2, "disagree": 0}, "on_each_pair's_order": {"agree": 1, "disagree": 0}, "mean_difference": 0.095, "mean_absolute_difference_as_percent_of_the_mean_size": 9.8, "mean_absolute_difference_in_changes_between_members_as_percent_of_their_mean_size": 9.8}}}]}